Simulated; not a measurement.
{"formula": "TbCoC2", "space_group": "Amm2", "property": "surface energy and work function", "of": {"face": "(0 1 1)", "terminations": ["Tb, with C at 0.55 Å beneath it as cut", "Co, with C at 0.55 Å beneath it as cut"]}, "method": {"name": "r²SCAN on a slab", "program": "our DFT code", "known_error": "In our r²SCAN tests, work functions were 0.2 eV too low on average and up to 0.7 (37 faces of 16 crystals), and five elements' mean surface energies within 21% of measurement; compounds' are untested."}, "notes": ["The slab has no spin, so any moment that Co would take up at the face is left out.", "The surface stress is rough: in our test on one face of a metal, it went from 0.8 to 1.9 N/m with the mesh and the thickness.", "The cut breaks 29.8 Tb–Co (2.92 to 2.95 Å), 14.9 Tb–C (2.64 Å) and 7.5 Co–C (1.93 Å) bonds per nm², for the two new faces together.", "The slab's two sides differ, so its energy and stress are their means, and any pair of numbers is in the order of the terminations.", "The slab is bare and stoichiometric. A learned potential (PET-OMat) chose its cut and starting positions, from which r²SCAN relaxed it, with its middle held. A reconstruction may have been missed, and no other thickness was tried.", "The remaining notes are on the crystal's structure and ground state.", "The crystal lies 9 meV per atom above another structure of this formula, one built by analogy with a form of SmCoC₂, in space group Cc.", "A real form can lie above another if it is made at high pressure or temperature. DFT can also misrank two forms, as r²SCAN puts rutile above anatase, and hcp Co above bcc.", "Tb is calculated as trivalent, with its 4f electrons held in the core, so their moment and levels are left out. Its PAW file is pslibrary's, regenerated with an added f projector that was set by agreement with VASP.", "r²SCAN puts the magnetic metals Cr, Fe and Co too low in energy beside many of their compounds, so one that has been made can seem unstable, most of all where that element is among its competing phases."], "caution": "Some of these results are doubtful; see the notes after them.", "structure": {"cell": {"a": 3.596, "b": 4.472, "c": 5.969}, "sites": [["Tb", "2a", 0, 0, 0], ["Co", "2b", 0.5, 0, 0.3851], ["C", "4e", 0.5, 0.1538, 0.693]], "relaxed_in": "r²SCAN", "starting_structure": "a calculated one from the Materials Project", "slab": {"atoms": 16, "thickness_A": 14.3, "surface_cell": {"a": 3.6, "b": 3.73, "gamma": 90.0}}}, "values": {"mean_surface_energy_J_per_m2": 2.39, "work_function_eV": [2.15, 4.17], "mean_tensile_surface_stress_averaged_over_directions_N_per_m": 1.2, "outer_atoms_move_out_from_slab_middle_A": [{"Tb": -0.22}, {"Co": -0.14}]}, "ground_state": {"method": "r²SCAN", "program": "our DFT code", "energy_above_hull_meV_per_atom": 9, "magnetic_order_without_4f_moments": "none"}, "notes_on_the_results": {"notes": ["Those differ slightly, which adds to the error of any difference between the runs, and can by itself fail a check.", "The final run, on a finer mesh than the relaxation's, leaves forces of up to 0.10 eV/Å, so the moves are rough.", "Another cut of this face gives 2.53 J/m², as the mean of its two sides."]}, "run_times": {"this_property": ["The learned potential PET-OMat, first guess at the structure, which DFT may not use (4 atoms): 15 s on 4 vCPUs (Intel Xeon).", "The learned potential PET-OMat, screening and relaxations of candidate slabs, 3 runs (at most 112 atoms): from 45 s (1 face) to 3.0 min (12 faces) on 16 vCPUs, summing to 4.6 min.", "Our DFT code, r²SCAN relaxation in a fixed cell, 4 runs (cell with vacuum): from 30 s (16 atoms, 110 k-points, 6 steps) to 64 s (32 atoms, 60 k-points, 7 steps) on 16 vCPUs (AMD EPYC), summing to 2.9 min.", "Our DFT code, r²SCAN single point (32 atoms, 130 k-points, cell with vacuum): 4.7 min on 16 vCPUs (Intel Xeon).", "Our DFT code, r²SCAN single point, 5 runs: from 15 s (8 atoms, 2,470 k-points) to 72 s (32 atoms, 120 k-points, cell with vacuum) on 16 vCPUs (AMD EPYC), summing to 2.9 min.", "Our DFT code, r²SCAN single point, 2 runs (4 atoms): 43 s (4,560 k-points) and 79 s (4,290 k-points) on 4 vCPUs (AMD EPYC).", "Together these used 4.2 vCPU-hours.", "These runs were for 4 cuts of its faces together."]}}